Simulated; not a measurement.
{"formula": "PbHgF6", "space_group": "R-3", "property": "effective masses", "method": {"name": "r²SCAN without spin–orbit coupling or phonons, as the bare bands' conductivity masses, averaged over each edge's carriers at 300 K", "program": "The DFT code and BoltzTraP2 26.3.1", "known_error": "In our tests against HSE06 with spin–orbit coupling, r²SCAN's mean masses were 8% off for the electrons of 12 semiconductors and 13% off for the holes of nine, which were mostly too light."}, "notes": ["A carrier's mass is the harmonic mean over directions.", "The distance to the next band is the least at one k-point, among the states within 0.1 eV of the edge.", "Spin–orbit coupling on its heavy atoms can change the masses markedly.", "The remaining notes are on the crystal's structure and ground state.", "The gap of a halide in r²SCAN is typically 25 to 35% too narrow, by our tests.", "With spin–orbit coupling a gap in r²SCAN is usually too narrow, so it needn't be nearer the real one than the gap without."], "structure": {"cell": {"a": 5.298, "c": 15.793}, "sites": [["Pb", "3a", 0, 0, 0], ["Hg", "3b", 0, 0, 0.5], ["F", "18f", 0.0002, 0.3171, 0.9223]], "relaxed_in": "r²SCAN", "starting_structure": "a calculated one from the Materials Project"}, "values": {"electron_mass_mₑ": 0.53, "electron_masses_by_direction_mₑ": {"in the ab plane": 0.55, "along c": 0.48}, "electron_density_of_states_mass_mₑ": 0.52, "effective_density_of_conduction_states_at_300_K_per_cm3": 9.4e+18, "conduction_bottom_at": "Γ", "distance_to_the_next_conduction_band_eV": 4.32, "hole_mass_mₑ": 2.3, "hole_masses_by_direction_mₑ": {"in the ab plane": 2.9, "along c": 1.6}, "hole_density_of_states_mass_mₑ": 11, "effective_density_of_valence_states_at_300_K_per_cm3": 9.3e+20, "valence_top_at": "Γ", "distance_to_the_next_valence_band_eV": 0.0}, "ground_state": {"method": "r²SCAN", "program": "dft", "energy_above_hull_meV_per_atom": 0, "magnetic_order": "none"}, "notes_on_the_results": {"notes": ["Two bands meet at the valence top, to within 5 meV."]}, "run_times": {"this_property": ["r²SCAN single point with band energies, 2 runs (8 atoms, 81 k-points): 9 s (bands at 1 k-point) and 22 s (bands at 78 k-points) on 4 vCPUs (Intel Xeon).", "r²SCAN single point with band energies, 4 runs (8 atoms, 81 k-points): from 4 s (bands at 269 k-points) to 14 s (bands at 320 k-points) on 16 vCPUs, summing to 27 s.", "BoltzTraP2, band interpolation and Boltzmann transport (8 atoms, 3 bands, 606 irreducible k-points): 7 s on 4 vCPUs (Intel Xeon).", "Together these used 9.7 vCPU-minutes."]}}